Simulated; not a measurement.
{"formula": "DyRh2Si2", "space_group": "I4/mmm", "property": "phonon-limited electrical resistivity", "method": {"name": "Harmonic phonons and their coupling to the electrons by linear response in r²SCAN, without spin–orbit coupling, and then the Boltzmann equation, whose result our own script scales to the converged plasma energy", "program": "our DFT code", "known_error": "In our tests it gave 0.35 to 1.6 times the measured resistivities of 37 compounds, and typically 0.85 times, but no crystal in those tests has 4f moments."}, "notes": ["The mesh of phonons stands for a supercell 11 Å wide. The electrons' smearing of 0.4 eV, with which the phonons were calculated, can hide a weak charge-density wave. For the sums over the Fermi surface, the phonons and their coupling were interpolated onto a much denser mesh.", "The resistivity that is given without an axis is the inverse of the conductivity's mean over directions, the mean free path is a mean too, and the plasma energy a root mean square.", "The 4f moments of Dy, which would scatter the carriers too, are left out.", "In our tests on 20 superconductors, λ in r²SCAN was typically 1.5 times the value inferred from experiment.", "The remaining notes are on the crystal's structure and ground state.", "Dy is calculated as trivalent, with its 4f electrons held in the core, so their moment and levels are left out. Its PAW file is pslibrary's, regenerated with an added f projector that was set by agreement with VASP."], "caution": "Some of these results are doubtful; see the notes after them.", "values": {"resistivity_300K_microohm_cm": 18, "resistivity_by_axis_300K_microohm_cm": {"a": 25, "c": 12}, "resistivity_rise_300K_percent_per_K": 0.39, "resistivity_77K_microohm_cm": 2.4, "resistivity_of_8nm_wire_along_best_of_three_axes_300K_microohm_cm": 22, "current_weighted_mean_free_path_300K_nm": 9.6, "drude_lifetime_300K_fs": 14, "electronic_thermal_conductivity_by_wiedemann_franz_300K_W_per_m_K": 40, "plasma_energy_eV": 4.4, "plasma_energy_by_axis_eV": {"a": 3.8, "c": 5.4}, "root_mean_square_fermi_speed_1e6_m_per_s": 0.52, "states_of_both_spins_at_fermi_level_per_eV_per_atom": 0.44, "electron_phonon_coupling_lambda": 0.34, "transport_electron_phonon_coupling": 0.34, "phonon_energy_below_which_half_of_the_transport_coupling_lies_meV": 18, "phonon_energy_below_which_half_of_the_resistivity_at_77K_lies_meV": 13}, "structure": {"cell": {"a": 4.034, "c": 9.937}, "sites": [["Dy", "2a", 0, 0, 0], ["Rh", "4d", 0, 0.5, 0.25], ["Si", "4e", 0, 0, 0.3778]], "relaxed_in": "r²SCAN", "starting_structure": "a calculated one from the Materials Project"}, "ground_state": {"method": "r²SCAN", "program": "our DFT code", "energy_above_hull_meV_per_atom": 0, "magnetic_order_without_4f_moments": "none"}, "notes_on_the_results": {"notes": ["In μΩ cm, the resistivity is 1207 times the transport coupling, λ_tr, over the square of the plasma energy in eV, times 0.91 for how fully 300 K excites the phonons, and times 0.94 for the rest: the current favours the states that scatter least, and the bands change within kT of the Fermi level. The rise with temperature and the value at 77 K are by Ziman's formula, which at 77 K lay 10 to 80% above the full Boltzmann equation in our tests.", "The wire is a square one along c, the best of three directions at right angles, whose walls scatter every electron diffusely. Wires in other directions may differ: in our two tests on cubic metals, they gave up to 7% more in NiAl, and about twice as much in ReO₃.", "The mean free path isn't scaled to the converged plasma energy, and its convergence with the mesh for the Fermi surface wasn't checked. With an eighth of the points on the mesh for the Fermi surface, the resistivity comes out within 1%, and the wire's differs by 1%. The full mesh's density of states is within 3% of the converged one. The phonons' own mesh wasn't refined. At q = (0.5, 0, 0.5) in the reciprocal axes of the cell that is given, where a distortion would double the primitive cell, the phonons are merely interpolated, so an instability there could be missed."]}, "run_times": {"this_property": ["Our DFT code, r²SCAN single point, 2 runs (5 atoms): 5 s (128 k-points) and 9 s (1,125 k-points) on 4 vCPUs (Intel Xeon).", "Our DFT code, r²SCAN relaxation (5 atoms, 512 k-points, 4 steps): 11 s on 4 vCPUs (Intel Xeon).", "Our DFT code, r²SCAN DFPT electron–phonon coupling with its ground state, Boltzmann resistivity and Eliashberg equations (5 atoms, 432 k-points, 16-point q-mesh, 8,192-point fine k- and q-mesh): 60 min on 16 vCPUs (Intel Xeon).", "Together these used 16 vCPU-hours."]}}